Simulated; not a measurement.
{"formula": "K3AsO3Se", "space_group": "P2_1/m", "property": "electric field gradients and quadrupole couplings", "method": {"name": "r²SCAN", "program": "dft", "known_error": "In our tests on 74 crystals, 83 quadrupole couplings of various elements lay typically 10% from the measured ones, and within 25% four times in five, though small ones can be far off."}, "notes": ["The gradients are for atoms at rest. Vzz is the tensor's principal value of largest size. A coupling is the size of eQVzz/h, for the isotope's tabulated quadrupole moment Q (Stone, IAEA, INDC(NDS)-0833, 2021). A site's number counts its element's sites in the structure's order.", "The remaining notes are on the crystal's structure and ground state.", "The gap in r²SCAN is typically 20 to 30% too narrow, by our tests."], "values": {"sites": {"K1": {"Vzz_1e21_V_per_m2": 2.38, "asymmetry": 0.49, "isotope": "39K", "quadrupole_coupling_size_MHz": 3.47, "highest_NQR_line_MHz": 1.8}, "K2": {"Vzz_1e21_V_per_m2": 2.88, "asymmetry": 0.48, "isotope": "39K", "quadrupole_coupling_size_MHz": 4.2, "highest_NQR_line_MHz": 2.18}, "K3": {"Vzz_1e21_V_per_m2": -1.13, "asymmetry": 0.33, "isotope": "39K", "quadrupole_coupling_size_MHz": 1.65, "highest_NQR_line_MHz": 0.84}, "As": {"Vzz_1e21_V_per_m2": 6.43, "asymmetry": 0.05, "Vzz_axis": "at 71° to its shortest bond (to O)", "isotope": "75As", "quadrupole_coupling_size_MHz": 48.4, "highest_NQR_line_MHz": 24.2}, "O1": {"Vzz_1e21_V_per_m2": 12.4, "asymmetry": 0.01, "isotope": "17O", "quadrupole_coupling_size_MHz": 7.67, "highest_NQR_line_MHz": 2.3}, "O2": {"Vzz_1e21_V_per_m2": 12.2, "asymmetry": 0.05, "isotope": "17O", "quadrupole_coupling_size_MHz": 7.58, "highest_NQR_line_MHz": 2.27}, "Se": {"Vzz_1e21_V_per_m2": 41.1, "asymmetry": 0.04}}}, "structure": {"cell": {"a": 6.854, "b": 5.938, "c": 8.955, "beta": 104.73}, "sites": [["K", "2e", 0.1766, 0.25, 0.0317], ["K", "2e", 0.2778, 0.25, 0.4822], ["K", "2e", 0.7476, 0.25, 0.2399], ["As", "2e", 0.8057, 0.25, 0.7103], ["O", "2e", 0.6941, 0.25, 0.519], ["O", "4f", 0.052, 0.5168, 0.2381], ["Se", "2e", 0.5566, 0.25, 0.8479]], "relaxed_in": "r²SCAN", "starting_structure": "a guess, made by putting other elements into another crystal's structure, and relaxing or resizing it with learned potentials"}, "ground_state": {"method": "r²SCAN", "program": "dft", "energy_above_hull_meV_per_atom": 0, "magnetic_order": "none"}, "notes_on_the_results": {"notes": ["By Löwdin's projections, As's p orbital along the axis of Vzz holds 0.83 electrons, and the two across it 0.70 each on average. These counts move charge from anions to cations, so they compare only between sites with like neighbours, and to about 0.03 electron. In our tests an imbalance of under 0.2 electron followed the gradient poorly."]}, "run_times": {"this_property": ["r²SCAN single point with electric field gradients (16 atoms, 120 k-points): 6 s on 16 vCPUs (Intel Xeon).", "r²SCAN single point (16 atoms, 120 k-points): 10 s on 16 vCPUs (Intel Xeon).", "Together these used 4.3 vCPU-minutes."]}}